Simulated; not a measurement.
{"formula": "NiSe2", "space_group": "Pa-3", "property": "relaxed structure and ground state", "method": {"name": "PBE+D3", "program": "dft", "in_general": "The crystal is relaxed with density functional theory in a plane-wave PAW code, using PBE+D3, with spin. That is PBE, a GGA functional, with the D3(BJ) correction for dispersion forces. DFT starts from a learned potential's guess (PET-MAD or PET-OMat) where that lies near the starting structure, and from the starting structure too where the guess goes far. A few collinear magnetic orders are tried wherever a moment survives, and the relaxation keeps the starting symmetry unless such an order lowers it. All this is at 0 K, for perfectly ordered crystals, without zero-point energy, spin–orbit coupling or a Hubbard U."}, "caution": "Some of these results are doubtful; see the notes after them.", "structure": {"cell": {"a": 5.854}, "sites": [["Ni", "4a", 0, 0, 0], ["Se", "8c", 0.3737, 0.3737, 0.3737]], "relaxed_in": "PBE+D3", "starting_structure": "a measured one from the Crystallography Open Database", "before_relaxation": {"space_group": "Pa-3", "cell": {"a": 5.961}, "sites": [["Ni", "4a", 0, 0, 0], ["Se", "8c", 0.38, 0.38, 0.38]]}}, "values": {"volume_Å3_per_atom": 16.72, "density_g_per_cm3": 7.17, "formation_energy_eV_per_atom": -0.299, "band_gap_eV": 0.0, "magnetic_order": "none"}, "measured": ["Measured at an unlisted temperature: a = 5.961 Å (Adachi et al., Journal of the Physical Society of Japan 26, 631, 1969; COD 1537617). The relaxed volume is 5.3% smaller. In the measured cell, the relaxed fractional coordinates put every atom within 0.07 Å of its measured place. One Se atom's nearest Se in the measured crystal lies at 2.48 Å, and in the relaxed one those two lie 2.56 Å apart. Either the calculation or the measurement may be at fault, since published coordinates are often much less sure than the cell."], "notes_on_the_results": {"notes": ["Relaxed NiSe₂: space group Pa-3, 12 atoms in the primitive cell, 16.72 Å³ per atom, 7.17 g/cm³", "Neighbours: Ni has 6 Se at 2.42 Å [NiSe₆ octahedron, angles 85 to 95°]. Se has 3 Ni at 2.42 Å and 1 Se at 2.56 Å.", "Formation energy: −0.299 eV per atom, from ferromagnetic fcc Ni (space group Fm-3m) and trigonal Se (space group P3_121).", "D3's coefficients for Ni aren't steady in this crystal. As its lengths go from 85% to 102%, their change moves D3's energy by 12.8 meV per atom, by the program s-dftd3. In our tests of HSE06+D3, crystals in which it moved by over 8 meV per atom typically came out 2% larger in volume than in r²SCAN+rVV10, and others 3% smaller. So this cell and its energy may be false.", "Magnetism: no moments. No lower state came from starting with parallel or opposed spins.", "Band gap (PBE+D3): none, so it is a metal. The density of states at the Fermi level, averaged over about 0.1 eV, is 0.52 per eV per atom."], "on_the_method": {"caveats": ["D3's coefficients for Ni aren't steady in this crystal. As its lengths go from 85% to 102%, their change moves D3's energy by 12.8 meV per atom, by the program s-dftd3. In our tests of HSE06+D3, crystals in which it moved by over 8 meV per atom typically came out 2% larger in volume than in r²SCAN+rVV10, and others 3% smaller. So this cell and its energy may be false.", "D3's coefficients change steeply with this crystal's size, which may have given it a false cell, energy, modulus or magnetic order."]}}, "run_times": {"this_calculation": ["PBE+D3 single point, 7 runs (12 atoms): from 7 s (250 k-points, light settings) to 41 s (250 k-points, spin-polarised, light settings) on 4 vCPUs, summing to 2.4 min.", "PBE+D3 single point, 4 runs (spin-polarised, light settings): from 20 s (24 atoms, 5×5×5 k-mesh) to 66 s (24 atoms, 128 k-points) on 16 vCPUs, summing to 2.5 min.", "PBE+D3 relaxation (12 atoms, 250 k-points, 6 steps): 83 s on 4 vCPUs (Intel Xeon).", "PBE+D3 single point with band energies (12 atoms, 250 k-points, bands at 69 k-points): 15 s on 4 vCPUs (AMD EPYC).", "s-dftd3, D3 dispersion energies at several volumes (12 atoms): 1 s on 4 vCPUs (AMD EPYC).", "Together these used 56 vCPU-minutes."]}}